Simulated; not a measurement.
{"material": "amorphous La₅₈Sr₄₂ oxide", "nominal_atomic_percent": {"La": 25.33, "O": 56.33, "Sr": 18.34}, "how_its_cells_were_made": "The learned potential PET-MAD-S 1.6 cooled 6 melts of about 103 atoms (starting temperature 3800 to 4400 K) at 84 to 290 K/ps, with its pressure corrected to DFT's, to 45% of their starting temperature, and then to 300 K in a few ps. VASP, in r²SCAN+rVV10 without spin, then relaxed each glass's atoms and volume at 0 K. Springs kept the hot anions from pairing. So fast a quench leaves more disorder than a real glass has, and the composition may really crystallise or unmix.", "cell": "Number 6 of 6. One cell's values scatter about the glass's.", "atoms_in_the_cell": {"La": 26, "O": 58, "Sr": 19}, "structure": {"method": "A learned potential's quench, last relaxed in r²SCAN+rVV10 by our DFT code.", "cubic_cell_side_angstrom": 12.362, "positions_angstrom": {"La": [[6.04, 6.47, 1.74], [8.72, 3.8, 0.58], [4.62, 6.14, 10.89], [1.19, 7.2, 10.06], [4.62, 12.28, 1.34], [3.13, 12.14, 5.97], [10.66, 9.42, 10.21], [0.65, 3.15, 5.81], [5.05, 3.06, 6.56], [11.66, 11.7, 6.33], [7.93, 9.49, 0.89], [1.47, 8.75, 5.88], [3.91, 9.56, 3.33], [9.4, 0.24, 3.86], [10.82, 6.77, 0.82], [4.65, 8.85, 7.81], [3.38, 5.49, 4.29], [9.9, 0.55, 9.73], [7.4, 3.03, 9.61], [9.2, 9.08, 6.98], [9.29, 2.96, 6.47], [10.63, 9.28, 3.57], [4.85, 0.41, 9.58], [8.06, 6.82, 10.61], [1.41, 8.71, 0.84], [9.32, 5.82, 3.79]], "O": [[9.43, 8.21, 11.89], [9.7, 5.36, 11.43], [6.81, 4.72, 11.43], [5.02, 2.75, 9.74], [7.47, 4.86, 2.46], [0.37, 4.47, 7.84], [9.77, 2.74, 8.7], [2.38, 8.07, 8.11], [11.44, 7.4, 8.98], [4.94, 0.68, 7.1], [3.12, 7.81, 11.53], [3.69, 12.03, 3.61], [1.65, 6.4, 5.64], [4.6, 5.5, 6.26], [7.81, 1.53, 5.24], [9.1, 11.14, 2.04], [1.42, 0.98, 5.0], [10.41, 4.7, 1.84], [9.05, 11.12, 11.28], [2.61, 0.6, 9.84], [8.24, 7.89, 2.54], [8.75, 10.59, 5.07], [6.13, 1.7, 1.42], [0.55, 9.2, 10.99], [1.35, 10.99, 7.05], [9.11, 1.95, 2.27], [4.22, 5.22, 0.88], [11.45, 9.05, 5.93], [10.01, 11.1, 8.1], [0.61, 3.17, 11.12], [10.6, 4.49, 5.35], [0.56, 6.54, 0.02], [4.84, 7.32, 3.53], [3.18, 1.75, 0.8], [2.78, 3.14, 6.88], [1.43, 3.87, 3.69], [11.66, 9.39, 1.41], [6.41, 7.84, 12.08], [4.63, 3.38, 4.29], [5.86, 10.08, 2.05], [7.41, 0.57, 8.97], [3.73, 9.76, 5.69], [8.49, 7.26, 5.59], [10.91, 1.49, 5.65], [2.92, 10.52, 1.02], [2.69, 5.2, 10.18], [5.86, 11.75, 11.67], [4.49, 10.38, 9.41], [11.04, 7.08, 3.24], [7.22, 3.98, 7.41], [8.75, 2.06, 11.33], [1.66, 9.2, 3.49], [6.76, 9.6, 7.01], [8.62, 8.57, 9.19], [5.74, 7.04, 9.04], [12.36, 0.87, 1.61], [11.85, 11.93, 10.56], [11.46, 11.39, 4.08]], "Sr": [[4.62, 9.59, 11.78], [1.81, 4.57, 0.28], [1.63, 10.83, 9.47], [7.16, 12.07, 6.67], [1.15, 11.7, 3.0], [7.02, 8.97, 4.4], [6.73, 6.25, 6.99], [2.91, 2.12, 3.21], [11.3, 4.29, 9.87], [7.9, 0.43, 0.44], [7.27, 10.53, 9.73], [2.24, 2.94, 9.3], [6.81, 2.74, 3.37], [11.63, 6.33, 6.64], [11.52, 2.81, 2.76], [11.01, 11.51, 0.56], [1.2, 1.03, 11.88], [4.98, 3.12, 12.3], [2.66, 5.6, 7.64]]}}, "density": {"method": "The volume that VASP's r²SCAN+rVV10 gave after the learned potential's quench.", "known_error": "It was 4% from the measured density (root mean square) in 45 oxide glasses and dense films.", "g_per_cm3": 5.45}, "thermal_conductivity": {"method": "Calculated by the harmonic theory of Allen and Feldman, in r²SCAN+rVV10 without spin, by our plane-wave PAW DFT code. That relaxed the cell's atoms again at its volume, to 0.003 eV/Å, and found its force constants by perturbation theory, at 500 eV and Γ. They were interpolated to 4×4×4 wavevectors, with the long-ranged forces of the Born charges. A mode's diffusivity sums its couplings to the others by the heat flux, and we gave that sum's delta function a Gaussian's standard deviation of 0.7 meV, which is four spacings of the lower half of the modes. The modes have Bose–Einstein statistics, and the structure is frozen at every temperature. Anharmonicity, the long free paths of sound waves, any electrons' heat and a film's interfaces are left out.", "known_error": "It usually reads low, and it failed its check on films. For about 55 bulk oxide glasses at room temperature, it gave a median 0.8 of the measured value, and 0.65 to 1.1 for eight in ten. About a quarter of those were measured as diffusivities, which we multiplied by our own heat capacities. For 19 oxide and nitride films the median was 0.8 too, but that range was 0.5 to 1.6, and it predicted the changes between one laboratory's films no better than assuming none. In–Zn and In–Ga–Zn oxides read 0.45 to 0.75, and no oxide of Hf or Zr could be checked. Other temperatures are nearly unchecked, and the cold values can be much lower still, as Si₃N₄'s was at 100 K.", "cautions": ["Some of these results are doubtful; see the notes after them."], "at_300_k_w_per_m_k": 0.71, "along_x_y_and_z_at_300_k_w_per_m_k": [0.72, 0.732, 0.678], "by_temperature_w_per_m_k": {"100 K": 0.466, "150 K": 0.58, "200 K": 0.646, "250 K": 0.685, "300 K": 0.71, "400 K": 0.738, "500 K": 0.752, "600 K": 0.76}, "notes_on_the_results": {"cautions": ["In this cell, some interpolated modes away from Γ are imaginary, and are left out."]}}, "dielectric_response": {"method": "Perturbation theory in r²SCAN+rVV10 by our DFT code, on a shifted 2×2×2 mesh, with the ions' part from the harmonic modes at Γ. One soft mode can dominate that part in a cell.", "known_error": "These weren't themselves checked against measurements. In 356 oxide cells both constants were a median 2% above those of a method in VASP, whose static constant erred by about 25% against measured oxides. That one was 1.6 to 1.8 times too high for five of nine films with much La or Zr, and only 0.4 to 0.6 of the four highest measured constants, those of Nb₂O₅, SrTa₂O₆, LaLuO₃ and a bismuth borate.", "electronic_dielectric_constant": 3.9, "static_dielectric_constant": 22.0, "mean_born_charges_e": {"La": 3.9, "O": -2.53, "Sr": 2.4}}, "notes_on_the_results": {"remarks": ["3 of the 6 melts showed Bragg peaks at first, and ended amorphous only when cooled again, faster."]}, "run_times": ["r²SCAN+rVV10 relaxation, perturbation theory with a field and Allen–Feldman sums in our DFT code (103 atoms): 913 s on 16 vCPUs (AMD EPYC)."]}